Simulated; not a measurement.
{"formula": "CrNiPd4", "space_group": "C2/m", "property": "Bader charges", "method": {"name": "r²SCAN, with Bader's analysis of the density", "program": "our DFT code", "known_error": "In our tests on over 100 crystals, our DFT code's and VASP's mean charges of an element differed by 0.01 e in the median, and by about 0.3 e at most, in perchlorates, where our DFT code's match a calculation with all the electrons."}, "notes": ["A Bader charge is not an oxidation state: in a salt it's usually smaller, and in an alloy it also counts how the atoms share the space.", "Our own script averages the atoms' charges, and gives any maximum of the density on a bond between two like atoms of a non-metal or metalloid to those atoms.", "Electrons between the atoms, as in an electride, count as an atom's unless the density has a maximum there.", "The remaining notes are on the crystal's structure and ground state.", "r²SCAN puts the magnetic metals Cr, Fe and Co too low in energy beside many of their compounds, so one that has been made can seem unstable, most of all where that element is among its competing phases.", "r²SCAN can give a metal moments that are too large, or that the real one lacks, and can choose the wrong order."], "caution": "The crystal's structure or ground state is in some doubt; see the notes after the results.", "structure": {"cell": {"a": 8.852, "b": 3.674, "c": 5.529, "beta": 108.45}, "sites": [["Cr", "2a", 0, 0, 0], ["Ni", "2c", 0, 0, 0.5], ["Pd", "4i", 0.3397, 0, 0.6681], ["Pd", "4i", 0.3389, 0, 0.1724]], "relaxed_in": "r²SCAN", "starting_structure": "a calculated one from the Alexandria database"}, "values": {"mean_charges_e": {"Cr": 1.01, "Ni": 0.28, "Pd": -0.32}, "mean_basin_volumes_Å3": {"Cr": 10.4, "Ni": 11.5, "Pd": 15.8}}, "ground_state": {"method": "r²SCAN", "program": "our DFT code", "energy_above_hull_meV_per_atom": 51, "magnetic_order": "ferrimagnetic"}, "notes_on_the_results": {"notes": ["The remaining notes are on the crystal's structure and ground state.", "A non-collinear magnetic order, of which none was calculated, is likely to be lower.", "In its magnetic order, a distortion strains the crystal by up to 0.4% and shifts atoms by up to 0.02 Å, which is averaged out in the structure that is given."]}, "run_times": {"this_property": ["Our DFT code, r²SCAN single point with Bader charges (12 atoms, 648 k-points, spin-polarised): 2.2 min on 16 vCPUs (Intel Xeon)."]}}